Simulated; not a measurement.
{"material": "amorphous Zr₀.₈Hf₀.₂O₂ on monolayer MoTe₂", "family": "amorphous insulators on monolayer channels", "design": {"channel": "MoTe2", "host": "Zr", "guest": "Hf", "share": 0.2, "nitrogen": 0}, "what": "one periodic stack of amorphous Zr₀.₈Hf₀.₂O₂ and monolayer MoTe₂, with two interfaces", "formula": "Hf9Mo12Zr36H8O94Te24", "method": "A stack is periodic, with one perfect trigonal prismatic sheet of 12 formula units between the two faces of a film of the insulator. The film was melted and quenched alone by the learned potential PET-MAD, with every mass set to 25 u, and four hydrogens on each face, which extra anions balance (two H₂O in an oxide). Restraints kept it within 21 Å, the anions apart, and each hydrogen on an anion near its face. That potential, with D3's dispersion, laid the sheet on the film and set the stack's height. Then r²SCAN+rVV10 relaxed its atoms for up to about eight steps at Γ, and r²SCAN at one other k-point lined up the sheet and the film's middle by the potentials at their atoms. The insulator's edges are medians over 6 cells of the glass alone, which PET-MAD quenched and r²SCAN relaxed. They are from PBE0 with 1/ε∞ of exact exchange, in one snapshot of PET-MAD's zero-point and 300 K vibrations. The sheet is cut from the 2H crystal, as r²SCAN+rVV10 relaxes that. Its edges are the free sheet's in HSE06, each moved as spin–orbit coupling moves r²SCAN's. The code is our DFT code, but for the crystal, the spin–orbit shifts and the glass's ε∞, which are VASP's.", "check_against_measurements": {"summary": "This method failed its check, against 20 barriers for holes by photoemission on MoS₂ and WS₂ of one or more layers. A change of insulator was 1.31 eV off (root mean square), where 0.5 was allowed and predicting no change gives 1.28. The values were 1.0 eV off, and the worst, one each of TiO₂ and ZnO, 2.5 eV. Three changes of channel on silica were 0.95 eV off, against 0.57. Six conduction edges by internal photoemission were from 0.4 eV too low to 1.4 eV too high. These figures are from before hydrogen was tethered to the anions in the melt. The channel's gap, which the barrier for electrons subtracts, is unchecked, as are the density, the permittivity and the bonds.", "properties": {}}, "caveats": ["The barriers rest on the dipoles of the film's faces, which the potential and the assumed amount of hydrogen set, and the standard errors leave that out. The potential feels no long-range field, and nothing keeps a film unpolarised. So a stack's barriers are for the film's middle, between faces whose own can differ by 2 eV. An insulator that is grown on a sheet may meet it quite differently, and its screening of the sheet's gap isn't included.", "A stack has a gap if r²SCAN gives it over 0.3 eV at its one k-point. The others are averaged in, and the mean is unsound if they are the majority.", "By our own rule, a cell is partly crystallised if its cations' strongest Bragg peak is over half a perfect crystal's. Glassy ones have 0.15 to 0.4 of it, and some lie between.", "The hybrid's gaps of these glasses can miss those of real films by about 2 eV either way. Silica's is 9.9 eV against a measured 8.9 (Afanas'ev and Stesmans, 2000).", "The quick quench leaves defects in some films, such as molecules of water, or silicon with under four anions."], "this_stack": {"electron_barrier_ev": 1.22, "hole_barrier_ev": 2.931, "r2scan_gap_at_one_k_point_ev": 1.519}, "mean_of_all_stacks": {"electron_barrier_ev": 1.319, "hole_barrier_ev": 2.832, "percent_with_a_gap": 100.0}, "partly_crystallised": false, "strongest_bragg_peak_of_the_cations": 0.399, "closest_pair_across_without_hydrogen": {"atoms": "Te–O", "angstrom": 3.04}, "hydrogens_on_no_anion": 0, "quench_ps": 14.7, "structure_from_learned_potential": {"lattice_angstrom": [[12.271, 0.0, 0.0], [-6.135, 10.627, 0.0], [0.0, 0.0, 25.386]], "sites_fractional": [["Mo", 0.1732, 0.6874, 0.0791], ["Te", 0.8387, 0.3536, 0.0079], ["Te", 0.8405, 0.3542, 0.1499], ["Mo", 0.3401, 0.02, 0.0788], ["Te", 0.0064, 0.6864, 0.0081], ["Te", 0.0068, 0.6887, 0.1496], ["Mo", 0.1729, 0.1881, 0.078], ["Te", 0.8386, 0.853, 0.0068], ["Te", 0.8385, 0.8548, 0.1479], ["Mo", 0.3404, 0.5217, 0.0797], ["Te", 0.0062, 0.1877, 0.0067], ["Te", 0.0056, 0.1863, 0.1487], ["Mo", 0.5075, 0.8546, 0.0792], ["Te", 0.1735, 0.5203, 0.0085], ["Te", 0.1717, 0.5199, 0.1499], ["Mo", 0.5069, 0.354, 0.0799], ["Te", 0.1739, 0.021, 0.0074], ["Te", 0.1744, 0.0225, 0.148], ["Mo", 0.6725, 0.6882, 0.0789], ["Te", 0.342, 0.3562, 0.0092], ["Te", 0.3389, 0.3534, 0.1498], ["Mo", 0.8394, 0.0211, 0.0775], ["Te", 0.5062, 0.6874, 0.0081], ["Te", 0.507, 0.688, 0.1503], ["Mo", 0.6738, 0.1871, 0.0792], ["Te", 0.3402, 0.8533, 0.0083], ["Te", 0.3401, 0.854, 0.1499], ["Mo", 0.8404, 0.5208, 0.0793], ["Te", 0.5062, 0.1862, 0.0093], ["Te", 0.5068, 0.1864, 0.15], ["Mo", 0.0061, 0.8544, 0.0778], ["Te", 0.6737, 0.522, 0.0097], ["Te", 0.674, 0.5216, 0.1501], ["Mo", 0.0057, 0.3533, 0.0786], ["Te", 0.6721, 0.0207, 0.0076], ["Te", 0.6747, 0.021, 0.1497], ["O", 0.4275, 0.7213, 0.4074], ["O", 0.9894, 0.9699, 0.5385], ["Zr", 0.4029, 0.2857, 0.739], ["O", 0.6303, 0.5664, 0.6162], ["Hf", 0.5893, 0.1752, 0.7052], ["O", 0.4992, 0.5656, 0.8639], ["Zr", 0.5088, 0.881, 0.7454], ["Hf", 0.4122, 0.015, 0.4298], ["O", 0.9025, 0.5754, 0.5319], ["O", 0.0498, 0.5947, 0.2855], ["O", 0.1833, 0.3499, 0.6019], ["O", 0.7674, 0.2749, 0.7418], ["Zr", 0.3216, 0.2873, 0.5969], ["O", 0.1647, 0.6543, 0.4934], ["Zr", 0.5082, 0.3988, 0.8656], ["O", 0.6073, 0.3455, 0.7241], ["O", 0.3603, 0.5862, 0.6939], ["Zr", 0.865, 0.0035, 0.4127], ["O", 0.2164, 0.1563, 0.7551], ["Zr", 0.6417, 0.6722, 0.7995], ["O", 0.6635, 0.6079, 0.383], ["O", 0.1532, 0.1365, 0.6297], ["O", 0.6798, 0.5284, 0.8171], ["O", 0.668, 0.7095, 0.7189], ["O", 0.2403, 0.3866, 0.8087], ["O", 0.947, 0.2139, 0.5738], ["O", 0.8278, 0.0801, 0.481], ["Zr", 0.8312, 0.9568, 0.8397], ["Zr", 0.5325, 0.1531, 0.5473], ["Zr", 0.7117, 0.492, 0.5724], ["Zr", 0.6485, 0.4313, 0.3926], ["O", 0.9937, 0.9187, 0.249], ["O", 0.8953, 0.6581, 0.4426], ["O", 0.05, 0.8065, 0.3561], ["Zr", 0.9895, 0.5549, 0.4651], ["O", 0.8013, 0.8136, 0.4399], ["Zr", 0.2417, 0.8553, 0.5301], ["O", 0.8059, 0.3047, 0.2984], ["O", 0.2867, 0.3448, 0.4061], ["O", 0.0558, 0.6155, 0.6841], ["Zr", 0.8642, 0.7315, 0.3793], ["Zr", 0.7466, 0.1556, 0.8122], ["O", 0.7837, 0.3727, 0.4123], ["O", 0.5517, 0.0572, 0.3711], ["O", 0.3147, 0.7575, 0.7555], ["O", 0.0933, 0.8541, 0.4884], ["O", 0.4053, 0.3718, 0.667], ["Zr", 0.5152, 0.5719, 0.6782], ["O", 0.2562, 0.2346, 0.516], ["Zr", 0.5173, 0.8705, 0.6134], ["O", 0.1409, 0.5274, 0.7734], ["Zr", 0.8865, 0.7608, 0.5124], ["Zr", 0.0533, 0.9417, 0.7505], ["O", 0.8211, 0.457, 0.6245], ["Zr", 0.9141, 0.475, 0.3313], ["Hf", 0.5726, 0.6522, 0.554], ["O", 0.4696, 0.4989, 0.7584], ["O", 0.4567, 0.746, 0.5424], ["O", 0.158, 0.9389, 0.6821], ["O", 0.1895, 0.7461, 0.5945], ["O", 0.6664, 0.9031, 0.3955], ["Zr", 0.7119, 0.134, 0.33], ["Zr", 0.0955, 0.3848, 0.5427], ["Zr", 0.0121, 0.6243, 0.6088], ["O", 0.4713, 0.2803, 0.8098], ["O", 0.4007, 0.1704, 0.6011], ["O", 0.5017, 0.3706, 0.4411], ["O", 0.4989, 0.6127, 0.4733], ["O", 0.4288, 0.4573, 0.556], ["O", 0.0446, 0.0578, 0.4358], ["O", 0.9224, 0.5127, 0.7706], ["O", 0.9633, 0.3761, 0.4792], ["O", 0.9434, 0.753, 0.5912], ["Hf", 0.094, 0.214, 0.7802], ["O", 0.3481, 0.0536, 0.501], ["Zr", 0.7968, 0.908, 0.7082], ["O", 0.3697, 0.8614, 0.4748], ["O", 0.57, 0.0591, 0.7712], ["Zr", 0.1587, 0.0477, 0.4886], ["O", 0.5261, 0.3203, 0.3417], ["Zr", 0.8295, 0.3002, 0.6065], ["O", 0.7231, 0.2961, 0.8409], ["O", 0.8933, 0.0069, 0.631], ["O", 0.5814, 0.1327, 0.4685], ["O", 0.1902, 0.9622, 0.5797], ["O", 0.0895, 0.8162, 0.7811], ["Hf", 0.7381, 0.4144, 0.7843], ["Zr", 0.7834, 0.2238, 0.4604], ["O", 0.2479, 0.4834, 0.4939], ["O", 0.7345, 0.9768, 0.7756], ["O", 0.3334, 0.7507, 0.2943], ["O", 0.7115, 0.7859, 0.8632], ["O", 0.4078, 0.1351, 0.7046], ["O", 0.3232, 0.3088, 0.8884], ["O", 0.5423, 0.7153, 0.3283], ["Hf", 0.3292, 0.5704, 0.7674], ["O", 0.8557, 0.8525, 0.7785], ["O", 0.9315, 0.8575, 0.688], ["O", 0.9107, 0.273, 0.6697], ["O", 0.0206, 0.4636, 0.5848], ["O", 0.7445, 0.2436, 0.5359], ["O", 0.5843, 0.3339, 0.5443], ["Zr", 0.1221, 0.6813, 0.7536], ["Zr", 0.3225, 0.0045, 0.6427], ["Zr", 0.038, 0.2075, 0.6511], ["O", 0.6288, 0.9743, 0.2923], ["O", 0.2152, 0.1494, 0.3151], ["O", 0.9418, 0.2519, 0.7943], ["O", 0.1137, 0.3285, 0.7156], ["O", 0.4995, 0.728, 0.7873], ["Hf", 0.0338, 0.9388, 0.6208], ["Zr", 0.829, 0.0064, 0.5544], ["O", 0.6393, 0.1895, 0.6297], ["Zr", 0.0864, 0.9707, 0.3158], ["Zr", 0.372, 0.4068, 0.4765], ["O", 0.3286, 0.8672, 0.3735], ["O", 0.0232, 0.0608, 0.8284], ["Zr", 0.9748, 0.3811, 0.7385], ["Hf", 0.3487, 0.6798, 0.4794], ["O", 0.0542, 0.5847, 0.3874], ["O", 0.8142, 0.5578, 0.3396], ["Zr", 0.4904, 0.8605, 0.3456], ["O", 0.8366, 0.1555, 0.3858], ["O", 0.4182, 0.9608, 0.5793], ["O", 0.6057, 0.3555, 0.9138], ["O", 0.7056, 0.6071, 0.5172], ["O", 0.6694, 0.9949, 0.5796], ["O", 0.9786, 0.0816, 0.723], ["Hf", 0.5978, 0.7194, 0.409], ["Zr", 0.1681, 0.7407, 0.3328], ["O", 0.911, 0.9166, 0.35], ["O", 0.7792, 0.0749, 0.8718], ["O", 0.4475, 0.9465, 0.6777], ["O", 0.5371, 0.7101, 0.6239], ["O", 0.7447, 0.8182, 0.5441], ["O", 0.2942, 0.0841, 0.4092], ["Zr", 0.3457, 0.2441, 0.3699], ["O", 0.1988, 0.895, 0.2818], ["O", 0.6262, 0.9022, 0.6845], ["H", 0.3329, 0.6935, 0.2683], ["H", 0.6089, 0.7419, 0.3027], ["H", 0.2728, 0.938, 0.2604], ["H", 0.0205, 0.8752, 0.2255], ["H", 0.5278, 0.6296, 0.8908], ["H", 0.2706, 0.219, 0.8849], ["H", 0.6541, 0.3238, 0.8946], ["H", 0.2746, 0.3742, 0.8422]]}, "structure_after_r2scan": {"lattice_angstrom": [[12.271, 0.0, 0.0], [-6.135, 10.627, 0.0], [0.0, 0.0, 25.386]], "sites_fractional": [["Mo", 0.1513, 0.7409, 0.0779], ["Te", 0.8181, 0.4076, 0.0073], ["Te", 0.8161, 0.4092, 0.149], ["Mo", 0.3139, 0.074, 0.0788], ["Te", 0.9836, 0.7423, 0.0072], ["Te", 0.9818, 0.7401, 0.1462], ["Mo", 0.1505, 0.2438, 0.0779], ["Te", 0.8173, 0.9107, 0.006], ["Te", 0.8155, 0.9097, 0.148], ["Mo", 0.3158, 0.5774, 0.0786], ["Te", 0.9837, 0.244, 0.007], ["Te", 0.9829, 0.2422, 0.1488], ["Mo", 0.4855, 0.9113, 0.0781], ["Te", 0.1502, 0.5756, 0.0068], ["Te", 0.1508, 0.5764, 0.1501], ["Mo", 0.4825, 0.4094, 0.078], ["Te", 0.1506, 0.0773, 0.0068], ["Te", 0.1496, 0.0777, 0.1486], ["Mo", 0.6508, 0.7428, 0.077], ["Te", 0.3163, 0.4122, 0.0078], ["Te", 0.3165, 0.4101, 0.1491], ["Mo", 0.8155, 0.0762, 0.0773], ["Te", 0.483, 0.7432, 0.0071], ["Te", 0.4855, 0.7439, 0.1486], ["Mo", 0.6501, 0.2416, 0.0781], ["Te", 0.317, 0.9093, 0.0075], ["Te", 0.3172, 0.9085, 0.1486], ["Mo", 0.8137, 0.5731, 0.0769], ["Te", 0.4796, 0.2386, 0.0088], ["Te", 0.4826, 0.242, 0.149], ["Mo", 0.9833, 0.9114, 0.0774], ["Te", 0.6478, 0.5746, 0.0062], ["Te", 0.6499, 0.5763, 0.1483], ["Mo", 0.9851, 0.411, 0.0787], ["Te", 0.6498, 0.0766, 0.0061], ["Te", 0.6513, 0.077, 0.1494], ["O", 0.4325, 0.7077, 0.4081], ["O", 0.9953, 0.9541, 0.5399], ["Zr", 0.413, 0.2782, 0.7406], ["O", 0.6364, 0.5521, 0.6164], ["Hf", 0.6038, 0.1756, 0.7065], ["O", 0.5057, 0.5578, 0.8608], ["Zr", 0.5108, 0.8692, 0.7448], ["Hf", 0.4152, 0.998, 0.4299], ["O", 0.9078, 0.5586, 0.5329], ["O", 0.0518, 0.5792, 0.286], ["O", 0.1883, 0.3353, 0.602], ["O", 0.7815, 0.2727, 0.7419], ["Zr", 0.3277, 0.2726, 0.5973], ["O", 0.168, 0.6378, 0.4934], ["Zr", 0.524, 0.3975, 0.8687], ["O", 0.6194, 0.342, 0.7259], ["O", 0.3678, 0.5776, 0.6944], ["Zr", 0.8676, 0.9872, 0.4122], ["O", 0.2294, 0.1497, 0.756], ["Zr", 0.6535, 0.6645, 0.7977], ["O", 0.6673, 0.5912, 0.3839], ["O", 0.1585, 0.1215, 0.6289], ["O", 0.6934, 0.525, 0.816], ["O", 0.6752, 0.6996, 0.7166], ["O", 0.2502, 0.3761, 0.8084], ["O", 0.9518, 0.1968, 0.5737], ["O", 0.8311, 0.0624, 0.4812], ["Zr", 0.839, 0.9461, 0.8398], ["Zr", 0.5361, 0.137, 0.547], ["Zr", 0.7175, 0.4763, 0.5731], ["Zr", 0.6526, 0.4144, 0.3927], ["O", 0.9947, 0.922, 0.2469], ["O", 0.9037, 0.6475, 0.4443], ["O", 0.0511, 0.7914, 0.3549], ["Zr", 0.9927, 0.5382, 0.4653], ["O", 0.8031, 0.798, 0.4405], ["Zr", 0.247, 0.8406, 0.5315], ["O", 0.8063, 0.2875, 0.3005], ["O", 0.2905, 0.3288, 0.4067], ["O", 0.0591, 0.5898, 0.6852], ["Zr", 0.8679, 0.7161, 0.3808], ["Zr", 0.7589, 0.1474, 0.8115], ["O", 0.7894, 0.3597, 0.4146], ["O", 0.5534, 0.0375, 0.371], ["O", 0.3197, 0.7431, 0.7598], ["O", 0.1005, 0.8413, 0.4897], ["O", 0.4113, 0.3578, 0.6672], ["Zr", 0.5212, 0.5593, 0.6775], ["O", 0.2609, 0.2197, 0.5163], ["Zr", 0.5202, 0.8534, 0.6137], ["O", 0.1499, 0.514, 0.773], ["Zr", 0.892, 0.7461, 0.5142], ["Zr", 0.0576, 0.9286, 0.7524], ["O", 0.8259, 0.4389, 0.6246], ["Zr", 0.9178, 0.4587, 0.3315], ["Hf", 0.5785, 0.6368, 0.5535], ["O", 0.4786, 0.4901, 0.7573], ["O", 0.462, 0.7308, 0.5419], ["O", 0.1663, 0.9297, 0.6844], ["O", 0.1945, 0.7279, 0.595], ["O", 0.6704, 0.8865, 0.3942], ["Zr", 0.7125, 0.114, 0.329], ["Zr", 0.1009, 0.3677, 0.5421], ["Zr", 0.0179, 0.6053, 0.6097], ["O", 0.4843, 0.2797, 0.8121], ["O", 0.4054, 0.1558, 0.6013], ["O", 0.508, 0.3572, 0.4422], ["O", 0.5039, 0.5978, 0.4734], ["O", 0.435, 0.4421, 0.556], ["O", 0.0479, 0.0429, 0.4372], ["O", 0.9362, 0.5056, 0.7742], ["O", 0.9671, 0.3588, 0.4797], ["O", 0.9507, 0.737, 0.5924], ["Hf", 0.103, 0.2028, 0.7795], ["O", 0.352, 0.0377, 0.5014], ["Zr", 0.8027, 0.8969, 0.7077], ["O", 0.3732, 0.8456, 0.4755], ["O", 0.5823, 0.0521, 0.7683], ["Zr", 0.1633, 0.0333, 0.4885], ["O", 0.5294, 0.3017, 0.3426], ["Zr", 0.8345, 0.2817, 0.6059], ["O", 0.7352, 0.2872, 0.8409], ["O", 0.8979, 0.9919, 0.6316], ["O", 0.5845, 0.1169, 0.4678], ["O", 0.1972, 0.9451, 0.5825], ["O", 0.0914, 0.8004, 0.7815], ["Hf", 0.7516, 0.409, 0.7864], ["Zr", 0.7875, 0.2069, 0.4602], ["O", 0.2529, 0.4681, 0.4938], ["O", 0.752, 0.9739, 0.7741], ["O", 0.3328, 0.7338, 0.2934], ["O", 0.7173, 0.7759, 0.8622], ["O", 0.4208, 0.1269, 0.7052], ["O", 0.3467, 0.3016, 0.8984], ["O", 0.5411, 0.6943, 0.329], ["Hf", 0.3398, 0.5629, 0.7679], ["O", 0.8573, 0.8371, 0.7782], ["O", 0.9379, 0.844, 0.6891], ["O", 0.9158, 0.2564, 0.6696], ["O", 0.0255, 0.4459, 0.5846], ["O", 0.7467, 0.2228, 0.536], ["O", 0.5901, 0.3183, 0.5448], ["Zr", 0.1263, 0.6665, 0.7549], ["Zr", 0.3297, 0.9912, 0.6448], ["Zr", 0.0438, 0.1924, 0.6513], ["O", 0.6284, 0.9535, 0.292], ["O", 0.2151, 0.1335, 0.3162], ["O", 0.9535, 0.2432, 0.7938], ["O", 0.1217, 0.3157, 0.715], ["O", 0.5115, 0.7217, 0.7854], ["Hf", 0.0405, 0.9237, 0.6222], ["Zr", 0.8342, 0.9908, 0.5545], ["O", 0.6459, 0.175, 0.6312], ["Zr", 0.0865, 0.9548, 0.3126], ["Zr", 0.3774, 0.3915, 0.4764], ["O", 0.3302, 0.8499, 0.374], ["O", 0.031, 0.0433, 0.8244], ["Zr", 0.9862, 0.3727, 0.7371], ["Hf", 0.3527, 0.6647, 0.4796], ["O", 0.0573, 0.5697, 0.3879], ["O", 0.8182, 0.5416, 0.3413], ["Zr", 0.4902, 0.8413, 0.3444], ["O", 0.8368, 0.1375, 0.386], ["O", 0.4249, 0.9479, 0.5794], ["O", 0.6414, 0.3767, 0.9141], ["O", 0.7117, 0.5908, 0.5175], ["O", 0.6747, 0.9777, 0.5801], ["O", 0.9913, 0.0706, 0.7218], ["Hf", 0.6019, 0.7036, 0.4086], ["Zr", 0.1695, 0.7256, 0.3322], ["O", 0.914, 0.8996, 0.3511], ["O", 0.7872, 0.0645, 0.8709], ["O", 0.4386, 0.9141, 0.6771], ["O", 0.5411, 0.6942, 0.6231], ["O", 0.7516, 0.8014, 0.5452], ["O", 0.3003, 0.0707, 0.4098], ["Zr", 0.3482, 0.2279, 0.3692], ["O", 0.1977, 0.8788, 0.2812], ["O", 0.6298, 0.8881, 0.6846], ["H", 0.3301, 0.6807, 0.2649], ["H", 0.6004, 0.7116, 0.3009], ["H", 0.2557, 0.9081, 0.2519], ["H", 0.9826, 0.8546, 0.2233], ["H", 0.5342, 0.6233, 0.8873], ["H", 0.2923, 0.2114, 0.8978], ["H", 0.6832, 0.3348, 0.8979], ["H", 0.2866, 0.3692, 0.8415]]}, "definitions": "The barrier for holes is the channel's valence edge less the insulator's, and that for electrons is the insulator's conduction edge less the channel's. By our own rule, the glass's valence edge passes over one filled level for every 20 anions, which in oxides usually puts it 0.2 to 0.7 eV under the highest, and with nitrogen can put it further. Its conduction edge passes over up to as many empty levels that are spread over fewer than ten atoms.", "run_times": ["r²SCAN and HSE06 on the channel in our DFT code, 2 runs (3 to 12 atoms): 17 to 235 s each on 16 vCPUs (AMD EPYC, Intel Xeon).", "melt, quench and vibrations of the glass with PET-MAD, 6 runs (105 atoms): 776 to 2,480 s each on 4 vCPUs (AMD EPYC, Intel Xeon).", "r²SCAN relaxation of the glass in our DFT code, 6 runs (105 atoms): 126 to 591 s each on 16 vCPUs (AMD EPYC, Intel Xeon).", "levels of the glass in our DFT code, once with HSE06 and twice with dielectric-dependent PBE0, 6 runs (105 atoms): 230 to 538 s each on 16 vCPUs (AMD EPYC, Intel Xeon).", "melt and quench of the film with PET-MAD, 16 runs (147 atoms): 1,835 to 2,828 s each on 4 vCPUs (AMD EPYC).", "relaxation of the sheet on the film with PET-MAD and D3, 16 runs (183 atoms): 427 to 853 s each on 4 vCPUs (AMD EPYC).", "r²SCAN+rVV10 relaxation of the stack in our DFT code, 16 runs (183 atoms): 110 to 487 s each on 16 vCPUs (AMD EPYC, Intel Xeon)."]}